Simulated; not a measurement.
{"material": "amorphous SiO₂/largely crystalline HfO₂ with an oxide layer of 50% Ca and 50% Nb, at 3.6×10¹⁴ cations/cm²", "family": "thinner and thicker dipole layers between amorphous silica and largely crystalline hafnia", "design": {"dopant": "Ca", "codopant": "Nb", "share": 50, "cations": 4}, "added_cations_1e14_per_cm2": {"Ca": 1.81, "Nb": 1.81}, "method": "Learned potentials made this structure. NEP89 quenched the two films, and PET-MAD relaxed them, and then, with every mass set to 25 u, melted the middle of the stack at 5000 K, held it at 3200 K for 4.5 ps, cooled it to 1400 K in 9 ps and then to 100 K, and relaxed it. r²SCAN at 500 eV (PAW, Γ point, dipole correction) then relaxed it for up to 12 steps, towards 0.12 eV/Å. Atoms tagged 0 stayed where the potentials put them, and those tagged 2 moved as one body. The undoped stacks' and crystalline oxides' values were calculated beforehand in the DFT code, with the same PAW files. A threshold shift is the vacuum step of a blank, which is the same stack with a layer of HfO₂, less this stack's. The blank's layer has as many cations as this one. What HSE06 adds to the blank is taken from a blank with eight. No cell was tested for whether bonds still join the silica to the hafnia.", "check_against_measurements": "At this dose the method failed its check. With La, Al and Y, mean shifts from the blank were 0.165 V off, where predicting no shift gives 0.166, though the three came out in the measured order. From the stack with no layer, which wasn't the check's zero, they were 0.05 V off. The measured values were interpolated or scaled from other doses, and the other elements and quantities are unchecked at this one. No measured shift was compared for Ca. No measured shift was compared for Nb.", "limits": "There is no silicon channel, gate metal or fixed charge, and the layer was put at the interface by hand. The potentials have no explicit long-range electrostatics. PET-MAD's energies favour large dipoles more than r²SCAN's do, so it probably exaggerates differences between layers. The slab's free faces can set its gap. The melt's height is fixed by an assumed volume for each oxide, which the added thickness mostly repeats.", "note": "This is one small glass. Its step scatters from glass to glass by 0.6 to 1.2 V, depending on the layer, so only the mean of many is a prediction. A state's shares are as the DFT code divides it among the atoms, and another division would give other shares.", "zero_of_the_shifts": "The blank only adds HfO₂ to HfO₂, which should shift nothing, yet its vacuum step lies 0.21 ± 0.05 V from that of the stack with no layer, for an unknown cause. So the zero of these shifts is unsure by about that much, and those from the blank were mostly more negative than the measured ones.", "threshold_shift_of_all_cells_V": {"mean": -0.224, "standard_error": 0.067, "cells": 128, "mean_from_the_stack_with_no_layer": -0.011}, "r2SCAN": {"vacuum_step_hafnia_less_silica_eV": -1.277, "slab_gap_eV": 3.453, "highest_filled_state_shares": {"Si": 0.0, "O": 0.95, "Hf": 0.05, "Nb": 0.0, "Ca": 0.0}, "lowest_empty_state_shares": {"Si": 0.02, "O": 0.34, "Hf": 0.03, "Nb": 0.6, "Ca": 0.01}, "threshold_shift_V": -0.696, "largest_force_left_eV_per_angstrom": 0.061, "dopants": {"Ca": {"effective_coordination_number": 4.21, "oxygen_bond_angstrom": 2.307, "share_of_its_oxygens_on_Si": 0.88, "share_of_its_oxygens_on_Hf": 0.38}, "Nb": {"effective_coordination_number": 4.39, "oxygen_bond_angstrom": 1.894, "share_of_its_oxygens_on_Si": 0.56, "share_of_its_oxygens_on_Hf": 0.33}}, "Si_O_Si_bridges": 41, "oxygens_on_one_Si": 15, "O_O_bonds": 0}, "structure_from_the_learned_potentials": {"cell_angstrom": [10.5, 10.5, 28.0], "elements": "Si O O O O O Si Si Si O O Si O O O O Si O Si O O Si Si O O O Si O O Si O O Si Si O Si O Si O O Si Si Si O O O O O Si O O O O O O O O O Si O O O Si O Si O Si O O O Si O Hf Hf Hf O O O O O O O O O O O O Hf Hf Hf O O Hf Hf Hf O Hf Hf O Hf Hf O O O O O Hf O O O Hf Hf O Hf O O O Hf O Hf O O O O O O O O Hf O O O O O O Hf Hf Hf O Hf O O O O O Nb Nb O O O O Ca Ca O O", "tags": "11100010111010010101100000010100011110001100100101010010101101101001010122221122211221111112112221212121112211112111221221111222221221212221112211111111111", "positions_angstrom": [[9.294, 3.916, 11.007], [9.142, 5.084, 9.899], [5.47, 9.27, 10.175], [1.648, 9.165, 5.704], [3.771, 7.743, 5.327], [7.476, 1.032, 5.968], [1.71, 3.57, 15.449], [8.667, 5.42, 8.381], [8.767, 7.365, 15.043], [8.871, 0.68, 15.263], [5.761, 3.752, 11.17], [5.131, 8.196, 6.114], [0.792, 10.234, 16.604], [7.151, 5.95, 8.261], [3.136, 3.356, 7.27], [1.05, 7.211, 16.975], [9.757, 3.975, 6.358], [7.392, 7.255, 14.193], [4.71, 3.02, 7.242], [3.187, 2.998, 10.919], [1.876, 4.495, 9.301], [0.182, 9.459, 6.32], [2.316, 7.725, 6.023], [6.136, 0.165, 7.99], [9.752, 8.157, 5.983], [8.655, 4.036, 7.547], [6.038, 0.501, 6.43], [3.681, 9.107, 12.33], [9.465, 2.635, 5.553], [1.997, 4.27, 10.89], [4.958, 1.707, 6.304], [1.26, 6.576, 5.604], [10.224, 6.617, 6.168], [4.6, 8.361, 11.166], [0.682, 3.5, 14.224], [4.778, 2.732, 10.381], [8.888, 0.559, 12.453], [5.891, 5.716, 7.272], [1.317, 1.88, 8.571], [0.708, 3.971, 7.075], [6.099, 0.132, 9.635], [6.734, 3.736, 12.504], [0.189, 0.71, 8.73], [9.818, 6.382, 7.74], [4.81, 8.069, 14.423], [0.458, 9.828, 7.896], [9.933, 0.17, 5.605], [5.205, 1.175, 10.561], [9.016, 1.282, 6.321], [2.31, 5.395, 11.906], [6.062, 6.858, 6.098], [10.312, 0.427, 10.269], [9.345, 1.273, 7.942], [4.539, 5.926, 8.163], [3.696, 7.543, 10.065], [2.402, 7.455, 7.633], [8.251, 4.351, 12.207], [9.585, 5.311, 5.43], [3.446, 8.804, 13.961], [0.431, 3.67, 11.332], [4.741, 8.423, 7.684], [5.75, 7.59, 12.067], [8.856, 0.899, 10.879], [5.104, 2.772, 8.786], [6.183, 8.098, 13.559], [5.697, 9.625, 5.607], [1.774, 3.389, 8.14], [8.754, 2.479, 10.523], [5.662, 4.224, 6.672], [9.731, 8.562, 14.466], [3.788, 7.325, 8.44], [7.639, 0.175, 10.127], [4.461, 4.402, 22.234], [7.961, 9.654, 22.252], [6.211, 1.738, 21.137], [7.961, 0.622, 20.859], [2.668, 7.221, 19.052], [2.556, 5.054, 15.266], [6.212, 8.36, 22.621], [4.462, 3.149, 20.649], [7.964, 8.404, 20.666], [9.67, 6.046, 15.054], [3.101, 2.733, 14.63], [6.209, 5.549, 22.666], [6.208, 0.303, 22.673], [6.682, 9.671, 13.605], [6.084, 2.005, 18.988], [2.799, 5.953, 17.085], [4.339, 8.454, 18.489], [4.853, 3.41, 15.222], [9.76, 9.626, 18.641], [4.461, 0.622, 20.852], [9.776, 5.809, 17.204], [1.014, 3.291, 18.508], [4.46, 9.656, 22.249], [0.96, 0.623, 20.852], [0.961, 4.403, 22.239], [7.842, 3.764, 18.574], [4.463, 8.402, 20.665], [6.234, 1.075, 17.206], [7.959, 4.402, 22.237], [7.997, 5.046, 17.106], [2.711, 0.306, 22.67], [0.798, 4.488, 16.775], [4.765, 10.182, 17.474], [2.723, 4.548, 18.605], [2.712, 6.992, 21.146], [9.707, 3.11, 22.612], [10.109, 1.793, 18.837], [7.587, 10.113, 17.56], [4.537, 3.556, 18.579], [0.964, 8.491, 18.532], [9.714, 8.362, 22.622], [8.057, 8.37, 18.502], [4.43, 2.151, 16.962], [1.617, 2.308, 16.621], [7.961, 5.877, 20.854], [9.71, 1.74, 21.141], [6.213, 7.708, 18.938], [9.712, 6.993, 21.147], [2.713, 5.551, 22.667], [2.55, 9.72, 18.51], [0.831, 0.193, 13.566], [8.018, 2.187, 17.296], [2.698, 1.898, 18.94], [2.712, 3.11, 22.604], [0.956, 3.15, 20.655], [9.712, 0.305, 22.673], [2.711, 1.739, 21.135], [7.96, 3.15, 20.652], [9.813, 4.437, 18.817], [9.711, 5.55, 22.667], [0.962, 5.875, 20.853], [9.688, 7.114, 18.956], [0.961, 8.401, 20.665], [9.41, 0.658, 17.34], [0.961, 9.657, 22.248], [6.212, 6.993, 21.145], [6.21, 3.108, 22.606], [2.885, 0.719, 17.212], [6.112, 4.612, 19.025], [5.928, 4.31, 13.773], [4.462, 5.875, 20.848], [2.711, 8.363, 22.619], [4.606, 4.634, 16.755], [0.881, 9.47, 14.799], [7.617, 0.778, 13.918], [4.068, 7.396, 16.903], [6.958, 2.158, 12.795], [6.231, 1.691, 15.218], [2.009, 7.983, 14.048], [1.707, 2.088, 12.896], [1.048, 5.796, 13.689], [3.0, 9.988, 15.025], [8.535, 7.667, 16.637]]}, "structure_after_r2SCAN": {"cell_angstrom": [10.5, 10.5, 28.0], "elements": "Si O O O O O Si Si Si O O Si O O O O Si O Si O O Si Si O O O Si O O Si O O Si Si O Si O Si O O Si Si Si O O O O O Si O O O O O O O O O Si O O O Si O Si O Si O O O Si O Hf Hf Hf O O O O O O O O O O O O Hf Hf Hf O O Hf Hf Hf O Hf Hf O Hf Hf O O O O O Hf O O O Hf Hf O Hf O O O Hf O Hf O O O O O O O O Hf O O O O O O Hf Hf Hf O Hf O O O O O Nb Nb O O O O Ca Ca O O", "tags": "11100010111010010101100000010100011110001100100101010010101101101001010122221122211221111112112221212121112211112111221221111222221221212221112211111111111", "positions_angstrom": [[9.309, 3.877, 10.992], [9.118, 5.07, 9.907], [5.668, 9.096, 10.174], [1.648, 9.165, 5.704], [3.771, 7.743, 5.327], [7.476, 1.032, 5.968], [1.92, 2.703, 15.2], [8.667, 5.42, 8.381], [8.961, 6.616, 14.794], [8.988, -0.069, 15.077], [5.751, 3.507, 11.2], [5.131, 8.196, 6.114], [0.903, 9.5, 16.348], [7.151, 5.95, 8.261], [3.136, 3.356, 7.27], [1.253, 6.366, 16.718], [9.757, 3.975, 6.358], [7.599, 6.691, 13.921], [4.71, 3.02, 7.242], [3.144, 2.796, 10.848], [1.896, 4.46, 9.326], [0.182, 9.459, 6.32], [2.316, 7.725, 6.023], [6.136, 0.165, 7.99], [9.752, 8.157, 5.983], [8.655, 4.036, 7.547], [6.038, 0.501, 6.43], [3.933, 8.85, 12.354], [9.465, 2.635, 5.553], [2.041, 4.14, 10.901], [4.958, 1.707, 6.304], [1.26, 6.576, 5.604], [10.224, 6.617, 6.168], [4.768, 8.155, 11.112], [0.85, 2.822, 14.019], [4.748, 2.573, 10.353], [9.169, 0.497, 12.405], [5.891, 5.716, 7.272], [1.317, 1.88, 8.571], [0.708, 3.971, 7.075], [6.146, 0.024, 9.624], [6.784, 3.359, 12.474], [0.189, 0.71, 8.73], [9.818, 6.382, 7.74], [5.146, 7.668, 14.328], [0.458, 9.828, 7.896], [9.933, 0.17, 5.605], [5.118, 0.997, 10.463], [9.016, 1.282, 6.321], [2.518, 5.198, 11.92], [6.062, 6.858, 6.098], [10.386, 0.393, 10.264], [9.345, 1.273, 7.942], [4.539, 5.926, 8.163], [3.707, 7.522, 10.047], [2.402, 7.455, 7.633], [8.222, 4.142, 12.19], [9.585, 5.311, 5.43], [3.733, 8.328, 13.917], [0.442, 3.691, 11.344], [4.741, 8.423, 7.684], [5.862, 7.191, 11.875], [8.916, 0.881, 10.864], [5.104, 2.772, 8.786], [6.437, 7.632, 13.34], [5.697, 9.625, 5.607], [1.774, 3.389, 8.14], [8.863, 2.438, 10.424], [5.662, 4.224, 6.672], [10.004, 7.751, 14.22], [3.788, 7.325, 8.44], [7.68, 0.162, 10.133], [4.666, 3.453, 22.0], [8.166, 8.706, 22.019], [6.416, 0.789, 20.904], [8.166, -0.326, 20.626], [2.881, 6.313, 18.811], [2.959, 4.095, 15.09], [6.418, 7.411, 22.388], [4.667, 2.2, 20.416], [8.17, 7.455, 20.433], [9.786, 5.245, 14.802], [3.21, 1.851, 14.313], [6.414, 4.6, 22.433], [6.413, -0.646, 22.44], [6.996, 9.177, 13.27], [6.231, 1.067, 18.76], [3.019, 5.074, 16.971], [4.541, 7.606, 18.233], [4.834, 2.78, 15.055], [9.965, 8.744, 18.412], [4.666, -0.327, 20.618], [9.972, 4.966, 16.947], [1.239, 2.429, 18.289], [4.666, 8.707, 22.016], [1.166, -0.326, 20.619], [1.166, 3.454, 22.006], [8.085, 2.916, 18.374], [4.668, 7.453, 20.432], [6.41, 0.256, 16.954], [8.165, 3.453, 22.004], [8.195, 4.217, 16.911], [2.916, -0.643, 22.436], [1.089, 3.716, 16.53], [4.961, 9.355, 17.256], [2.906, 3.654, 18.485], [2.918, 6.043, 20.913], [9.913, 2.161, 22.379], [10.291, 0.931, 18.629], [7.752, 9.277, 17.373], [4.742, 2.664, 18.406], [1.147, 7.586, 18.319], [9.919, 7.413, 22.389], [8.241, 7.515, 18.266], [4.603, 1.364, 16.712], [1.814, 1.495, 16.402], [8.167, 4.928, 20.62], [9.915, 0.792, 20.908], [6.404, 6.84, 18.676], [9.918, 6.044, 20.914], [2.918, 4.602, 22.434], [2.713, 8.815, 18.201], [1.073, -0.531, 13.31], [8.187, 1.355, 17.105], [2.892, 1.007, 18.729], [2.917, 2.162, 22.371], [1.162, 2.201, 20.422], [9.917, -0.644, 22.44], [2.916, 0.79, 20.902], [8.166, 2.201, 20.419], [10.06, 3.586, 18.56], [9.916, 4.602, 22.434], [1.168, 4.926, 20.62], [9.875, 6.228, 18.708], [1.167, 7.452, 20.432], [9.573, -0.193, 17.15], [1.166, 8.708, 22.015], [6.417, 6.044, 20.912], [6.415, 2.159, 22.373], [3.085, -0.13, 16.965], [6.346, 3.684, 18.875], [5.992, 3.805, 13.8], [4.668, 4.926, 20.615], [2.916, 7.414, 22.386], [4.8, 3.883, 16.714], [1.067, 8.774, 14.571], [7.766, 0.326, 13.759], [4.218, 6.582, 16.648], [7.076, 1.774, 12.609], [6.402, 1.064, 14.992], [2.366, 7.396, 13.958], [1.669, 1.446, 12.533], [1.333, 5.196, 13.748], [3.198, 9.432, 14.998], [8.741, 6.871, 16.392]]}, "run_times": ["melt and quench of 2 cells with the learned potential PET-MAD, 64 runs (155 atoms): 2,238 to 5,243 s each on 4 vCPUs (AMD EPYC, Intel Xeon).", "r²SCAN relaxation, 128 runs (155 atoms): 98 to 640 s each on 16 vCPUs (AMD EPYC, Intel Xeon).", "HSE06 single point, 4 runs (155 atoms): 400 to 647 s each on 16 vCPUs (AMD EPYC)."]}